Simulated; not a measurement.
{"material": "amorphous B₇₅N₂₅ at 3.126 g/cm³", "family": "covalent amorphous films", "design": {"base": "B", "second": "N", "second_percent": 25, "third": null, "third_percent": 0, "fourth": null, "fourth_percent": 0, "packing": 105}, "nominal_atomic_percent": {"B": 75.0, "N": 25.0}, "method": "One cell of this glass, which learned potentials quenched from the melt and DFT then relaxed. One cell's values scatter about the glass's. Springs hindered gas molecules from forming while it was hot, and where there is Si they also hinder any O from bonding to C or H. The density is an input. So fast a quench leaves far more dangling bonds than a real film has, and the composition may really crystallise or unmix. VASP then calculated the cells in r²SCAN+rVV10 at one k-point, without spin. A cell counts as relaxed if no force is over 0.15 eV/Å. A learned potential proposes how the ions follow a strain or a field, and directions in which it slides are pinned. That can leave one cell's modulus a fifth too high. The moduli are Voigt's averages, an upper bound. Neighbours are counted within 0.4 Å of the sum of their covalent radii but not across four-membered rings, and their means are over the atoms other than hydrogen. The mean bond length averages each kind of bond's median, and leaves out bonds to hydrogen. The formation energy is from the elements' crystals and molecules, whose runs had their own cutoff and k-meshes, with no correction. The electrons' responses are plain r²SCAN's. The spectrum is of independent electrons on a finer mesh, with the empty bands raised by HSE06's shift. The index is at 633 nm, from ε∞ in a finite field, with that spectrum's dispersion. A defect's absorption can pull a cell's index below √ε∞.", "check_against_measurements": {"summary": "Against measurements on deposited films, at their measured densities, this method's mean error, and its root-mean-square error in a change, were: Young's modulus 15% high and 31% (9 cases, and 4 with no value); index 31% high and 76% (10 cases, and 7 with no value); dielectric constant κ 4% low and 23% (13 cases, and 1 with no value). Over amorphous materials of all sorts, they were 1% high and 2% for 50 bond lengths, and 1% high and 13% for 53 coordination numbers. The index did no better than predicting no change. No formation energy or thermal conductivity was compared.", "properties": {"Young's modulus": {"bar": "missed, with an error in a change of 31%, against a bar of 22% and 143% for predicting no change", "least_change_taken_as_resolved": "37%"}, "dielectric constant κ": {"bar": "missed, with an error in a change of 23%, against a bar of 15% and 40% for predicting no change", "least_change_taken_as_resolved": "27%"}, "mean bond length": {"bar": "missed, with an error in a change of 2.7% among films, against a bar of 2% and 22% for predicting no change", "least_change_taken_as_resolved": "4%"}, "mean coordination number": {"bar": "missed, with an error in a change of 13% (15% among films), against a bar of 10% and 69% for predicting no change", "least_change_taken_as_resolved": "17%"}}, "failed": {"refractive index": "an error in a change of 76%, against a bar of 3.5% and 18% for predicting no change"}}, "atoms_in_the_cell": {"B": 75, "N": 25}, "density_g_per_cm3": 3.126, "youngs_modulus_gpa": 589.165, "mean_coordination": 5.02, "mean_bond_length_angstrom": 1.654, "formation_energy_ev_per_atom": -0.164, "pressure_gpa": 31.288, "bulk_modulus_gpa": 362.037, "shear_modulus_gpa": 239.737, "hse06_gap_between_levels_at_gamma_ev": 1.094, "failures": ["It gave no response to a field. Its ε∞ was very uneven or far too large, as a level in the gap can make it, and is left out."], "structure_from_the_learned_potential": {"cubic_cell_side_angstrom": 8.512, "positions_angstrom": {"B": [[4.083, 4.918, 0.611], [7.758, 8.412, 3.682], [5.51, 1.469, 4.97], [1.22, 0.707, 5.814], [1.346, 0.177, 1.33], [2.475, 7.81, 5.363], [6.144, 7.034, 1.684], [3.147, 0.477, 7.859], [3.051, 4.426, 5.816], [3.388, 8.411, 3.97], [6.38, 5.532, 1.044], [2.136, 5.919, 7.929], [3.686, 4.882, 2.227], [3.217, 7.029, 2.721], [3.243, 3.767, 8.241], [1.452, 6.812, 3.555], [2.957, 6.104, 1.191], [0.451, 2.093, 2.153], [6.772, 6.542, 5.036], [7.673, 2.682, 6.976], [3.875, 5.597, 4.669], [4.851, 3.779, 6.635], [1.506, 4.626, 3.563], [7.22, 2.74, 3.998], [4.133, 7.126, 5.284], [7.889, 5.515, 3.692], [7.56, 7.967, 1.967], [2.981, 1.8, 1.366], [5.778, 3.139, 4.854], [0.0, 7.57, 8.21], [7.562, 1.269, 0.396], [0.979, 4.215, 6.77], [4.007, 1.611, 7.096], [3.112, 2.673, 2.818], [0.421, 6.026, 1.416], [6.994, 7.506, 7.282], [2.067, 1.47, 7.022], [4.598, 2.171, 1.977], [3.665, 7.513, 6.974], [3.664, 7.682, 1.207], [6.041, 4.893, 5.631], [1.935, 0.745, 4.364], [2.084, 8.249, 6.927], [1.833, 1.507, 2.863], [7.662, 1.412, 2.89], [4.514, 4.108, 5.018], [7.761, 5.98, 7.788], [5.463, 0.755, 1.725], [5.443, 2.797, 0.33], [3.225, 1.73, 4.204], [1.467, 3.755, 5.165], [2.217, 5.367, 4.807], [8.239, 0.085, 5.263], [1.873, 8.3, 3.018], [5.686, 5.887, 2.795], [3.808, 6.457, 8.298], [4.706, 0.886, 3.45], [0.525, 6.646, 6.145], [5.07, 3.841, 1.635], [7.681, 5.061, 5.373], [4.575, 2.642, 3.795], [5.97, 8.48, 4.105], [8.022, 1.141, 6.504], [2.175, 2.175, 5.466], [7.166, 1.125, 4.544], [5.318, 5.674, 8.214], [5.192, 8.14, 6.469], [7.502, 3.959, 2.793], [7.235, 3.464, 5.575], [1.272, 2.225, 8.235], [8.367, 3.894, 4.347], [6.844, 7.078, 3.247], [1.598, 3.974, 1.388], [5.243, 7.421, 8.066], [7.993, 3.716, 0.376]], "N": [[7.715, 7.347, 5.9], [4.403, 2.891, 7.694], [1.238, 7.129, 7.42], [2.488, 4.019, 2.604], [6.895, 2.627, 8.457], [4.232, 5.885, 3.216], [5.568, 7.48, 5.164], [0.259, 7.521, 1.157], [4.985, 1.019, 6.224], [1.629, 5.462, 0.792], [0.535, 1.38, 0.787], [2.318, 2.921, 0.54], [1.55, 6.684, 5.061], [2.808, 0.346, 0.783], [6.913, 0.847, 1.681], [6.201, 4.56, 2.254], [0.356, 3.291, 7.713], [7.757, 5.248, 0.515], [7.686, 0.257, 7.743], [0.126, 3.521, 1.748], [2.451, 4.612, 7.189], [8.476, 5.358, 6.612], [5.138, 7.988, 1.048], [5.569, 4.933, 6.99], [0.612, 5.794, 2.937]]}}, "structure_relaxed_by_dft": {"cubic_cell_side_angstrom": 8.512, "positions_angstrom": {"B": [[4.079, 4.915, 0.612], [7.992, 8.428, 3.71], [5.422, 1.366, 4.913], [1.251, 0.729, 5.79], [1.186, 0.205, 1.321], [2.382, 7.867, 5.199], [6.073, 7.05, 1.754], [3.109, 0.479, 7.946], [3.052, 4.39, 5.776], [3.317, 8.269, 3.814], [6.456, 5.514, 1.178], [2.119, 5.935, 7.866], [3.72, 4.943, 2.246], [3.176, 6.841, 2.804], [3.321, 3.811, 8.154], [1.711, 6.413, 3.551], [2.964, 6.132, 1.214], [0.523, 2.086, 1.958], [6.814, 6.578, 5.018], [7.616, 2.69, 7.038], [3.887, 5.576, 4.758], [5.275, 3.374, 6.423], [1.54, 4.63, 3.5], [7.17, 2.69, 4.012], [4.06, 7.088, 5.399], [7.855, 5.533, 3.733], [7.494, 7.873, 1.856], [2.996, 1.872, 1.29], [5.638, 3.016, 4.772], [8.483, 7.547, 8.169], [7.567, 1.279, 0.378], [0.984, 4.226, 6.68], [4.004, 1.585, 7.108], [3.256, 2.764, 2.761], [0.425, 5.999, 1.366], [6.955, 7.538, 7.32], [2.136, 1.484, 6.961], [4.635, 2.224, 1.866], [3.68, 7.477, 7.092], [3.582, 7.764, 1.43], [5.968, 4.981, 6.014], [1.856, 0.763, 4.254], [2.109, 8.245, 6.892], [2.046, 1.622, 2.823], [7.661, 1.397, 2.92], [4.647, 4.27, 5.332], [7.572, 5.807, 7.7], [5.47, 0.785, 1.734], [5.469, 2.751, 0.347], [3.242, 1.704, 4.065], [1.428, 3.747, 5.042], [2.177, 5.348, 4.799], [8.204, 0.114, 5.341], [0.762, 0.723, 2.944], [5.731, 5.858, 2.889], [3.848, 6.4, 8.323], [4.659, 0.733, 3.394], [0.491, 6.638, 6.126], [5.171, 3.956, 1.529], [7.571, 5.042, 5.39], [4.677, 2.445, 3.633], [5.901, 8.359, 4.104], [7.971, 1.158, 6.544], [2.29, 2.186, 5.41], [7.132, 1.086, 4.579], [5.352, 5.728, 8.416], [5.184, 8.068, 6.48], [7.556, 3.867, 2.825], [7.057, 3.408, 5.589], [1.305, 2.258, 8.127], [8.289, 3.888, 4.404], [6.902, 7.135, 3.277], [1.686, 4.013, 1.317], [5.149, 7.51, 8.177], [8.035, 3.736, 0.387]], "N": [[7.689, 7.371, 5.932], [4.538, 2.893, 7.637], [1.21, 7.135, 7.383], [2.547, 4.056, 2.569], [6.926, 2.646, 8.51], [4.293, 5.809, 3.298], [5.523, 7.389, 5.194], [0.231, 7.495, 1.108], [4.931, 0.921, 6.205], [1.659, 5.477, 0.759], [0.536, 1.416, 0.649], [2.357, 2.955, 0.449], [1.495, 6.686, 5.021], [2.705, 0.366, 0.918], [6.964, 0.806, 1.685], [6.253, 4.523, 2.345], [0.355, 3.331, 7.664], [7.79, 5.258, 0.559], [7.642, 0.28, 7.743], [0.192, 3.501, 1.748], [2.457, 4.634, 7.129], [8.485, 5.346, 6.554], [5.04, 8.017, 1.134], [6.189, 5.41, 7.308], [0.577, 5.747, 2.9]]}}, "run_times": ["melt and quenches on learned NEPs in LAMMPS, and an anneal on PET-MAD-S 1.6, 6 runs (100 atoms): 7,734 to 8,811 s each on 4 vCPUs (AMD EPYC).", "r²SCAN+rVV10 relaxation in VASP, 6 runs (100 atoms): 366 to 1,124 s each on 16 vCPUs (AMD EPYC, Intel Xeon).", "r²SCAN response to a field in VASP, 3 runs (100 atoms): 673 to 2,866 s each on 16 vCPUs (AMD EPYC).", "a step, with no result: 1,970 s on 16 vCPUs (Intel Xeon).", "r²SCAN+rVV10 force constants in VASP, 3 runs (100 atoms): 279 to 339 s each on 16 vCPUs (Intel Xeon).", "r²SCAN+rVV10 elastic constants in VASP, 5 runs (100 atoms): 604 to 1,327 s each on 16 vCPUs (AMD EPYC).", "HSE06 levels in VASP, 3 runs (100 atoms): 51 to 99 s each on 16 vCPUs (AMD EPYC).", "r²SCAN optical spectrum in VASP, 3 runs (100 atoms): 130 to 343 s each on 16 vCPUs (AMD EPYC, Intel Xeon)."]}